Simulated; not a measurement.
{"material": "A free film of monoclinic (P2₁/c) HfO2 with (-111) faces, 6 layers of cations thick, at its crystal's own lattice, with 2 × (H2O taken up) on each face of the cell, doped with 1 × (2 La for Hf and 1 O vacancy) in the cell", "series": ["A free film of monoclinic (P2₁/c) HfO2 with (-111) faces, 6 layers of cations thick, at its crystal's own lattice, with both faces ended alike, doped with 1 × (2 La for Hf and 1 O vacancy) in the cell. What changes is the ending.", "A free film of monoclinic (P2₁/c) HfO2 with (-111) faces, 6 layers of cations thick, at its crystal's own lattice, with 2 × (H2O taken up) on each face of the cell, doped with 1 × (a dopant's neutral group) in the cell. What changes is the dopant.", "A free film of a compound in the phase monoclinic (P2₁/c) with (-111) faces, 6 layers of cations thick, at its crystal's own lattice, with 2 × (H2O taken up) on each face of the cell, doped with 1 × (2 La for the host's cation and 1 O vacancy) in the cell. What changes is the compound.", "A free film of HfO2, 6 layers of cations thick, with 4 in each, at its crystal's own lattice, with 2 × (H2O taken up) on each face of the cell, doped with 1 × (2 La for Hf and 1 O vacancy) in the cell. What changes is the phase and its face."], "method": "Plane-wave PAW DFT in VASP 6.6.1, with static nuclei and a 600 eV cutoff, on a neutral periodic film of Hf22La2O51H8 with 14 Å of vacuum and a dipole correction. It was cut from the crystal's r²SCAN+rVV10 structure (indexed on a cell of 5.087, 5.183 and 5.249 Å at 90.0°, 99.3° and 90.0°), with a face of 6.693 × 7.262 Å at 63.7°. Energies are on a 1×2 k-mesh that is shifted off Γ. Levels are on a 2×2 one with Γ, which can miss a band's edge, and so are HSE06's energies, as differences from r²SCAN+rVV10's. One-shot HSE06 is HSE06's energy and levels on r²SCAN+rVV10's orbitals, without self-consistency. There is no vibrational energy, substrate or electrode. The cell has 24 cation sites, 4 in each layer, so the dopants aren't dilute. At each depth the learned potential PET-MAD, with an electrostatic term of ours, searched their sites and surroundings, from the undoped film's r²SCAN+rVV10 structure. The dopants stay in the named layers of cations, or for an anion beside them, and anything that only balances their charge may lie about a layer further. The middle is only 2 layers under a face's, so it isn't the bulk. It is both central layers, which dopants may share, so the sign of the vacuum's step there can depend on which the search took. The faces' water and hydroxyls start as in the undoped film. Their protons may move, and their O may be replaced or taken, but they weren't otherwise searched again. A vacancy is the undoped film's site that ends empty, so one at an adsorbed water's or hydroxyl's place means that this has filled the vacancy in the lattice. r²SCAN+rVV10 relaxed the lowest few, with every atom free and steps from PET-MAD, and the other functionals' values are single points on the lowest that keeps the phase, or failing that the lowest. For the solution energy the undoped film takes up 2 cations of hexagonal La2O3 and gives off 2 cations of monoclinic HfO2. By our own mark, a doped film keeps its phase if the bonds of the half of its cations that lie furthest from the dopants are, as vectors, within 0.16 Å of the undoped film's on average.", "known_errors": ["r²SCAN+rVV10's segregation energies, against 4 estimated from annealed surfaces (Y in ZrO2 and Al2O3, Ca in MgO and Mg in Al2O3): 143% off on average (our mark is 50%), and 3 are too large in size; 4 of 4 have the right sign. This missed our marks. Their trends across dopants, and the solution energies, are unchecked.", "The crystals' ionisation energies in HSE06, one-shot or self-consistent, against 9 from photoemission on oxides and GaN: 7% off on average (our mark is 10%), and 3 are too large in size; the changes between them are 71% off (mark 50%), and 24 of 27 go the right way. This missed our marks.", "A search with twice the effort, from another seed, found a lower form, by over 0.05 eV a cell, in 3 of 35 of the dopants' depths that keep their phase. The largest gain was 1.05 eV a cell, or 70% of their mean solution energy.", "With hydrogen on the faces, the levels depend on which of several nearly tied arrangements is lowest. In 33 of our first 94 watered films with several forms, those within 0.1 eV of each other differed by over 0.5 eV in the vacuum's step, and by up to 1.9 eV, or 30% of an ionisation energy.", "In PBEsol, Quantum ESPRESSO's energies for each area differ from VASP's by 1.1% on average, in 82 of our bare films.", "On average over the 348 of our bare HfO2 films that had both, one-shot HSE06 differs from self-consistent HSE06 by 0.3% in the energy for each area, +0.05 eV (+0.6%) in the ionisation energy and +0.13 eV (+2.5%) in the gap.", "Another code, our DFT code, with its own PAW files, puts the polar, antipolar and tetragonal crystals' r²SCAN+rVV10 energies over the monoclinic's within 2.1 meV per cation of VASP's, and within 3.5%.", "A dopant's own empty level may be further off. One-shot gaps are wider than self-consistent ones by 10% in TiO2, 32% in CeO2, and within 5% of them in our other compounds that had both.", "A doped film often has several nearly tied forms, and which is lowest can change the vacuum's step by 1 eV, or as much as its whole size."], "doubts": ["Some of these results are doubtful; see the notes after them."], "thickness_at_the_crystal's_density_nm": 1.88, "segregation_energy_eV_per_La": {"about": "The film's energy with the dopants there, over that with them in its middle.", "in the top layer": {"r²SCAN+rVV10": -1.213, "r²SCAN": -1.231, "PBEsol": -1.135, "LDA": -1.115, "one-shot HSE06": -1.25, "methods_agree_on_the_sign": "yes"}, "in the second layer": {"r²SCAN+rVV10": -0.146, "r²SCAN": -0.17, "PBEsol": -0.21, "LDA": -0.233, "one-shot HSE06": -0.227, "methods_agree_on_the_sign": "yes"}}, "about_the_edges": "Against the vacuum beside each face. The film's own edges are its last filled and first empty levels, wherever in the film they lie.", "the_undoped_film's_own_edges_eV": {"r²SCAN+rVV10": {"top": {"ionisation_energy": 6.5, "electron_affinity": 1.89}, "bottom": {"ionisation_energy": 6.51, "electron_affinity": 1.89}, "gap": 4.61}, "one-shot HSE06": {"top": {"ionisation_energy": 7.24, "electron_affinity": 1.43}, "bottom": {"ionisation_energy": 7.24, "electron_affinity": 1.43}, "gap": 5.81}}, "about_the_sites": "Coordinations are Hoppe's effective ones, with their weighted bond lengths, and charges are Bader's. A vacancy's place is the undoped film's O site that is left over when the others are paired with the doped film's anions. Those often move so that two or more sites share the vacancy, and another of them, a few Å away, could then as well have been given.", "with_the_dopants": {"in the top layer": {"search": "PET-MAD relaxed 1635 starts, of which 0 left the phase, and r²SCAN+rVV10 relaxed 3. Of PET-MAD's starts, 3 came from the forms that like dopants or hosts take. The others ended +0.12 and +0.22 eV from this one.", "r²SCAN+rVV10_change_in_the_bonds_far_from_them_A": 0.01, "that_change_in_each_layer_from_the_top_A": [0.54, 0.09, 0.02, 0.01, 0.0, 0.01], "solution_energy_eV_per_La": {"r²SCAN+rVV10": -0.148, "r²SCAN": -0.138, "PBEsol": -0.174, "LDA": -0.233, "one-shot HSE06": -0.189, "methods_agree_on_the_sign": "yes"}, "change_from_the_undoped_film_in_the_top's_vacuum_over_the_bottom's_eV": {"r²SCAN+rVV10": -0.29, "r²SCAN": -0.3, "PBEsol": -0.27, "LDA": -0.25}, "the_film's_own_edges_eV": {"r²SCAN+rVV10": {"top": {"ionisation_energy": 6.26, "electron_affinity": 1.62}, "bottom": {"ionisation_energy": 6.55, "electron_affinity": 1.92}, "gap": 4.64}, "one-shot HSE06": {"top": {"ionisation_energy": 6.99, "electron_affinity": 1.16}, "bottom": {"ionisation_energy": 7.29, "electron_affinity": 1.45}, "gap": 5.84}}, "r²SCAN+rVV10_sites": [{"what": "La", "depth_under_the_top_layer_A": -0.71, "coordination": 5.7, "bond_A": 2.412, "bader_charge_e": 2.16}, {"what": "La", "depth_under_the_top_layer_A": -0.37, "distances_to_those_before_A": [3.64], "coordination": 5.9, "bond_A": 2.37, "bader_charge_e": 2.16}, {"what": "O vacancy", "depth_under_the_top_layer_A": -1.78, "distances_to_those_before_A": [3.47, 3.81]}]}, "in the second layer": {"search": "PET-MAD relaxed 1292 starts, of which 0 left the phase, and r²SCAN+rVV10 relaxed 5. Of PET-MAD's starts, 2 came from the forms that like dopants or hosts take. The others ended +0.03, +0.16, +0.18 and +0.22 eV from this one.", "r²SCAN+rVV10_change_in_the_bonds_far_from_them_A": 0.04, "that_change_in_each_layer_from_the_top_A": [0.51, 0.55, 0.15, 0.06, 0.03, 0.02], "solution_energy_eV_per_La": {"r²SCAN+rVV10": 0.919, "r²SCAN": 0.923, "PBEsol": 0.751, "LDA": 0.648, "one-shot HSE06": 0.834, "methods_agree_on_the_sign": "yes"}, "change_from_the_undoped_film_in_the_top's_vacuum_over_the_bottom's_eV": {"r²SCAN+rVV10": -0.33, "r²SCAN": -0.34, "PBEsol": -0.35, "LDA": -0.36}, "the_film's_own_edges_eV": {"r²SCAN+rVV10": {"top": {"ionisation_energy": 6.13, "electron_affinity": 1.7}, "bottom": {"ionisation_energy": 6.46, "electron_affinity": 2.03}, "gap": 4.43}, "one-shot HSE06": {"top": {"ionisation_energy": 6.88, "electron_affinity": 1.24}, "bottom": {"ionisation_energy": 7.21, "electron_affinity": 1.57}, "gap": 5.64}}, "r²SCAN+rVV10_sites": [{"what": "La", "depth_under_the_top_layer_A": 3.17, "coordination": 7.4, "bond_A": 2.415, "bader_charge_e": 2.13}, {"what": "La", "depth_under_the_top_layer_A": 2.8, "distances_to_those_before_A": [3.65], "coordination": 6.5, "bond_A": 2.374, "bader_charge_e": 2.12}, {"what": "O vacancy", "depth_under_the_top_layer_A": 1.37, "distances_to_those_before_A": [3.69, 3.45]}]}, "in the middle": {"search": "PET-MAD relaxed 802 starts, of which 7 left the phase, and r²SCAN+rVV10 relaxed 3. Of PET-MAD's starts, 6 came from the forms that like dopants or hosts take. The others ended +0.15 and +0.15 eV from this one.", "r²SCAN+rVV10_change_in_the_bonds_far_from_them_A": 0.05, "that_change_in_each_layer_from_the_top_A": [0.09, 0.18, 0.64, 0.23, 0.04, 0.03], "solution_energy_eV_per_La": {"r²SCAN+rVV10": 1.065, "r²SCAN": 1.093, "PBEsol": 0.961, "LDA": 0.882, "one-shot HSE06": 1.061, "methods_agree_on_the_sign": "yes"}, "change_from_the_undoped_film_in_the_top's_vacuum_over_the_bottom's_eV": {"r²SCAN+rVV10": 0.32, "r²SCAN": 0.32, "PBEsol": 0.29, "LDA": 0.29}, "the_film's_own_edges_eV": {"r²SCAN+rVV10": {"top": {"ionisation_energy": 6.65, "electron_affinity": 2.82}, "bottom": {"ionisation_energy": 6.33, "electron_affinity": 2.5}, "gap": 3.83}, "one-shot HSE06": {"top": {"ionisation_energy": 7.39, "electron_affinity": 2.35}, "bottom": {"ionisation_energy": 7.08, "electron_affinity": 2.03}, "gap": 5.04}}, "r²SCAN+rVV10_sites": [{"what": "La", "depth_under_the_top_layer_A": 6.45, "coordination": 7.1, "bond_A": 2.448, "bader_charge_e": 2.14}, {"what": "La", "depth_under_the_top_layer_A": 6.23, "distances_to_those_before_A": [3.62], "coordination": 6.1, "bond_A": 2.359, "bader_charge_e": 2.12}, {"what": "O vacancy", "depth_under_the_top_layer_A": 6.15, "distances_to_those_before_A": [1.61, 2.2]}]}}, "r²SCAN+rVV10_structure_with_the_dopants_in_the_top_layer": {"cell_A": [[6.693, 0.0, 0.0], [3.221, 6.509, 0.0], [0.0, 0.0, 35.3]], "fractional_positions": {"O": "0.8127 0.4581 0.8014; 0.5671 0.7899 0.7598; 0.3079 0.4713 0.7504; 0.8357 0.9498 0.7456; 0.1044 0.1738 0.7432; 0.8129 0.5098 0.7078; 0.4995 0.1614 0.6969; 0.0559 0.6781 0.6893; 0.4265 0.8229 0.6812; 0.8243 0.2157 0.6636; 0.1685 0.3318 0.6503; 0.7286 0.8687 0.6441; 0.4123 0.5089 0.6346; 0.1330 0.8848 0.6201; 0.8148 0.5316 0.6089; 0.3758 0.0573 0.6019; 0.7324 0.1806 0.5923; 0.1187 0.5758 0.5730; 0.4732 0.7044 0.5625; 0.0326 0.2294 0.5557; 0.7157 0.8764 0.5444; 0.4380 0.2506 0.5313; 0.1197 0.8983 0.5196; 0.6789 0.4238 0.5134; 0.0340 0.5490 0.5028; 0.4219 0.9456 0.4841; 0.7765 0.0719 0.4736; 0.3364 0.5955 0.4674; 0.0191 0.2429 0.4554; 0.7419 0.6183 0.4425; 0.4245 0.2655 0.4301; 0.9834 0.7905 0.4246; 0.3402 0.9133 0.4144; 0.7231 0.3185 0.3947; 0.0801 0.4404 0.3845; 0.6394 0.9637 0.3787; 0.3235 0.6099 0.3652; 0.0462 0.9866 0.3552; 0.7266 0.6347 0.3409; 0.2845 0.1605 0.3353; 0.6537 0.2673 0.3244; 0.0217 0.6911 0.3063; 0.3828 0.8160 0.2971; 0.9408 0.3393 0.2889; 0.6198 0.9779 0.2714; 0.3483 0.3605 0.2684; 0.0394 0.9942 0.2535; 0.5784 0.5374 0.2487; 0.9642 0.6458 0.2331; 0.2583 0.1735 0.2140; 0.6529 0.1597 0.2057", "H": "0.9702 0.4081 0.7964; 0.7393 0.5951 0.7892; 0.5751 0.8973 0.7748; 0.7979 0.3505 0.6747; 0.0200 0.5131 0.2206; 0.4982 0.1674 0.2043; 0.7533 0.0150 0.2031; 0.1922 0.1061 0.1986", "La": "0.7013 0.2953 0.7436; 0.2145 0.8224 0.7342", "Hf": "0.1698 0.3641 0.7117; 0.7145 0.8241 0.7051; 0.5279 0.1980 0.6377; 0.0544 0.6461 0.6295; 0.4867 0.7510 0.6256; 0.0195 0.1930 0.6150; 0.8336 0.5661 0.5478; 0.3619 0.0102 0.5402; 0.7910 0.1165 0.5356; 0.3175 0.5628 0.5282; 0.1383 0.9314 0.4590; 0.6638 0.3795 0.4512; 0.0968 0.4818 0.4465; 0.6215 0.9301 0.4392; 0.4438 0.2996 0.3692; 0.9669 0.7474 0.3630; 0.3988 0.8531 0.3579; 0.9259 0.2971 0.3497; 0.7368 0.6726 0.2807; 0.2619 0.1215 0.2722; 0.7041 0.2255 0.2669; 0.2279 0.6729 0.2643"}}, "notes_on_the_results": {"doubts": ["With the host's own atoms put back, the film with the dopants in the top layer relaxes in PET-MAD to 1.19 eV over the undoped film, so its values probably include a lasting rearrangement of the host or its protons."]}, "run_times": ["a crystal's r²SCAN+rVV10 relaxation in VASP, with steps from PET-MAD (12 atoms): 473 s on 16 vCPUs (AMD EPYC).", "a search of the faces with the learned potential PET-MAD, 4 runs (72 to 84 atoms): 205 to 496 s each on 16 vCPUs (AMD EPYC).", "a film's r²SCAN+rVV10 relaxation in VASP, with steps from PET-MAD, 18 runs (72 to 84 atoms): 1,030 to 2,819 s each on 16 vCPUs (AMD EPYC, Intel Xeon).", "a search of the dopants' sites with the learned potential PET-MAD, 16 runs (83 atoms): 327 to 2,013 s each on 32 vCPUs (AMD EPYC, Intel Xeon).", "a search of the dopants' sites with the learned potential PET-MAD, 3 runs (83 atoms): 86 to 261 s each on 8 vCPUs (AMD EPYC, Intel Xeon).", "a film's single points in VASP, in r²SCAN+rVV10, r²SCAN, PBEsol and the LDA, with Bader's charges by critic2, 4 runs (83 to 84 atoms): 2,065 to 2,877 s each on 16 vCPUs (AMD EPYC, Intel Xeon).", "a film's one-shot HSE06 single point in VASP, after one in r²SCAN+rVV10, 4 runs (83 to 84 atoms): 1,534 to 2,004 s each on 32 vCPUs (AMD EPYC, Intel Xeon).", "a crystal's single points in VASP, in r²SCAN+rVV10, r²SCAN, PBEsol and the LDA, with Bader's charges by critic2, 2 runs (5 to 12 atoms): 186 to 213 s each on 8 vCPUs (AMD EPYC).", "a crystal's one-shot HSE06 single point in VASP, after one in r²SCAN+rVV10, 3 runs (5 to 12 atoms): 135 to 283 s each on 8 vCPUs (AMD EPYC).", "a crystal's r²SCAN+rVV10 relaxation in VASP, with steps from PET-MAD (5 atoms): 461 s on 8 vCPUs (AMD EPYC).", "a crystal's single points in VASP, in r²SCAN+rVV10, r²SCAN, PBEsol and the LDA, with Bader's charges by critic2 (12 atoms): 176 s on 16 vCPUs (AMD EPYC)."]}